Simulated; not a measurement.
{"material": "amorphous Ge₀.₇Zr₀.₃O₂ on GaN", "family": "amorphous insulators on GaN and silicon carbide", "design": {"channel": "GaN", "host": "Ge", "guest": "Zr", "share": 0.3, "nitrogen": 0}, "what": "one periodic stack of amorphous Ge₀.₇Zr₀.₃O₂ and GaN(0001), with two interfaces", "formula": "Ga120Zr12Ge28H18N120O89", "method": "Quenched from the melt with the learned potential PET-MAD, and partly relaxed in r²SCAN with the channel's inner planes held. The barriers use this stack's line-up, HSE06 edges for the channel, and dielectric-dependent PBE0 edges for the vibrating glass. The channel is two mirrored halves, whose backs are capped with hydrogen and face each other across a gap.", "check_against_measurements": {"summary": "Barriers for holes were compared with 18 photoemission values from three groups, mostly of simple oxides on GaN. A change of insulator within one group's values was 0.63 eV off, against 1.03 eV for predicting no change, but among the metal oxides alone it was hardly better than predicting no change. Barriers for electrons failed the same check (1.6 eV off, no better than no change), and oxynitrides, the interface's own dipole and the other properties are unchecked.", "properties": {"barrier for holes": {"bar": "missed, with an error in a change of 0.63 eV, where 0.5 was allowed and predicting no change gives 1.03", "least_change_taken_as_resolved": "0.65 eV"}}, "failed": {"barrier for electrons": "an error in a change of 1.63 eV, against a bar of 0.50 and 1.60 for predicting no change"}}, "known_limit": "Against 12 measured cases on GaN and SiC, ten of this method's conduction edges were within about 0.8 eV, as often high as low. MgO's was about 3 eV too low, and that of an oxide of Al and Ti 1.5 eV too high. So a change in the barrier for electrons between insulators was no better than predicting none.", "caveats": ["By our own rule, a cell is partly crystallised if its cations' strongest Bragg peak is over half a perfect crystal's. Glassy ones have 0.15 to 0.4 of it, and some lie between.", "The hybrid's gaps of these glasses can miss those of real films by about 2 eV either way. Silica's is 9.9 eV against a measured 8.9 (Afanas'ev and Stesmans, 2000), and MgO's barriers on GaN are 2.3 eV for holes and 0.1 for electrons, against a measured 1.2 and 2.8 (Supardan and colleagues, 2019)."], "quench_ps": 13.8, "partly_crystallised": false, "strongest_bragg_peak_of_the_cations": 0.203, "barriers_ev": {"electrons": 1.153, "holes": 2.034}, "r2scan_gap_at_one_k_point_ev": 2.139, "largest_force_left_ev_angstrom": 0.083, "structure_from_learned_potential": {"lattice_angstrom": [[9.567, 5.524, 0.0], [-9.567, 5.524, 0.0], [0.0, 0.0, 50.855]], "sites_fractional": [["Ga", 0.9961, 0.5011, 0.5535], ["Ga", 0.1656, 0.8324, 0.5519], ["Ga", 0.9997, 0.001, 0.5517], ["Ga", 0.1675, 0.3337, 0.5524], ["Ga", 0.3343, 0.6692, 0.5513], ["Ga", 0.332, 0.1653, 0.5515], ["Ga", 0.4985, 0.4999, 0.5501], ["Ga", 0.6679, 0.8346, 0.5513], ["Ga", 0.4991, 1.0, 0.5519], ["Ga", 0.6652, 0.3332, 0.5514], ["Ga", 0.8275, 0.6631, 0.5521], ["Ga", 0.8306, 0.1662, 0.5508], ["N", 0.1638, 0.6648, 0.5397], ["N", 0.333, 0.9997, 0.5391], ["N", 0.1661, 0.1668, 0.5388], ["N", 0.3327, 0.5015, 0.5388], ["N", 0.5028, 0.8366, 0.5387], ["N", 0.4998, 0.3339, 0.5388], ["N", 0.664, 0.6668, 0.5387], ["N", 0.8323, 0.0005, 0.5385], ["N", 0.6643, 0.167, 0.5386], ["N", 0.831, 0.4997, 0.5389], ["N", 0.996, 0.8306, 0.5399], ["N", 0.0003, 0.3353, 0.5405], ["Ga", 0.1659, 0.6662, 0.5012], ["Ga", 0.3337, 0.0001, 0.5009], ["Ga", 0.1666, 0.1668, 0.5008], ["Ga", 0.3331, 0.5002, 0.5007], ["Ga", 0.5008, 0.8342, 0.5007], ["Ga", 0.5002, 0.3332, 0.5006], ["Ga", 0.6666, 0.6669, 0.5005], ["Ga", 0.8331, 0.9999, 0.5006], ["Ga", 0.6661, 0.1665, 0.5006], ["Ga", 0.8331, 0.4999, 0.5009], ["Ga", 0.9993, 0.8328, 0.5012], ["Ga", 0.0004, 0.3342, 0.5014], ["N", 0.0, 0.5, 0.4881], ["N", 0.1667, 0.8333, 0.4881], ["N", 0.0, 0.0, 0.4881], ["N", 0.1667, 0.3333, 0.4881], ["N", 0.3333, 0.6667, 0.4881], ["N", 0.3333, 0.1667, 0.4881], ["N", 0.5, 0.5, 0.4881], ["N", 0.6667, 0.8333, 0.4881], ["N", 0.5, 0.0, 0.4881], ["N", 0.6667, 0.3333, 0.4881], ["N", 0.8333, 0.6667, 0.4881], ["N", 0.8333, 0.1667, 0.4881], ["Ga", 0.0, 0.5, 0.4496], ["Ga", 0.1667, 0.8333, 0.4496], ["Ga", 0.0, 0.0, 0.4496], ["Ga", 0.1667, 0.3333, 0.4496], ["Ga", 0.3333, 0.6667, 0.4496], ["Ga", 0.3333, 0.1667, 0.4496], ["Ga", 0.5, 0.5, 0.4496], ["Ga", 0.6667, 0.8333, 0.4496], ["Ga", 0.5, 0.0, 0.4496], ["Ga", 0.6667, 0.3333, 0.4496], ["Ga", 0.8333, 0.6667, 0.4496], ["Ga", 0.8333, 0.1667, 0.4496], ["N", 0.1667, 0.6667, 0.437], ["N", 0.3333, 1.0, 0.437], ["N", 0.1667, 0.1667, 0.437], ["N", 0.3333, 0.5, 0.437], ["N", 0.5, 0.8333, 0.437], ["N", 0.5, 0.3333, 0.437], ["N", 0.6667, 0.6667, 0.437], ["N", 0.8333, 1.0, 0.437], ["N", 0.6667, 0.1667, 0.437], ["N", 0.8333, 0.5, 0.437], ["N", 0.0, 0.8333, 0.437], ["N", 1.0, 0.3333, 0.437], ["Ga", 0.1667, 0.6667, 0.3985], ["Ga", 0.3333, 1.0, 0.3985], ["Ga", 0.1667, 0.1667, 0.3985], ["Ga", 0.3333, 0.5, 0.3985], ["Ga", 0.5, 0.8333, 0.3985], ["Ga", 0.5, 0.3333, 0.3985], ["Ga", 0.6667, 0.6667, 0.3985], ["Ga", 0.8333, 1.0, 0.3985], ["Ga", 0.6667, 0.1667, 0.3985], ["Ga", 0.8333, 0.5, 0.3985], ["Ga", 0.0, 0.8333, 0.3985], ["Ga", 1.0, 0.3333, 0.3985], ["N", 0.0, 0.5, 0.3859], ["N", 0.1667, 0.8333, 0.3859], ["N", 0.0, 0.0, 0.3859], ["N", 0.1667, 0.3333, 0.3859], ["N", 0.3333, 0.6667, 0.3859], ["N", 0.3333, 0.1667, 0.3859], ["N", 0.5, 0.5, 0.3859], ["N", 0.6667, 0.8333, 0.3859], ["N", 0.5, 0.0, 0.3859], ["N", 0.6667, 0.3333, 0.3859], ["N", 0.8333, 0.6667, 0.3859], ["N", 0.8333, 0.1667, 0.3859], ["Ga", 0.0, 0.5, 0.3474], ["Ga", 0.1667, 0.8333, 0.3474], ["Ga", 0.0, 0.0, 0.3474], ["Ga", 0.1667, 0.3333, 0.3474], ["Ga", 0.3333, 0.6667, 0.3474], ["Ga", 0.3333, 0.1667, 0.3474], ["Ga", 0.5, 0.5, 0.3474], ["Ga", 0.6667, 0.8333, 0.3474], ["Ga", 0.5, 0.0, 0.3474], ["Ga", 0.6667, 0.3333, 0.3474], ["Ga", 0.8333, 0.6667, 0.3474], ["Ga", 0.8333, 0.1667, 0.3474], ["N", 0.1667, 0.6667, 0.3348], ["N", 0.3333, 1.0, 0.3348], ["N", 0.1667, 0.1667, 0.3348], ["N", 0.3333, 0.5, 0.3348], ["N", 0.5, 0.8333, 0.3348], ["N", 0.5, 0.3333, 0.3348], ["N", 0.6667, 0.6667, 0.3348], ["N", 0.8333, 1.0, 0.3348], ["N", 0.6667, 0.1667, 0.3348], ["N", 0.8333, 0.5, 0.3348], ["N", 0.0, 0.8333, 0.3348], ["N", 1.0, 0.3333, 0.3348], ["H", 0.3333, 1.0, 0.3148], ["H", 0.1667, 0.1667, 0.3148], ["H", 0.3333, 0.5, 0.3148], ["H", 0.5, 0.8333, 0.3148], ["H", 0.6667, 0.6667, 0.3148], ["H", 0.6667, 0.1667, 0.3148], ["H", 0.8333, 0.5, 0.3148], ["H", 0.0, 0.8333, 0.3148], ["H", 1.0, 0.3333, 0.3148], ["Ga", 0.005, 0.5022, 0.0002], ["Ga", 0.172, 0.8373, 0.0001], ["Ga", 0.0042, 0.0025, 0.999], ["Ga", 0.1692, 0.3363, 0.0066], ["Ga", 0.3378, 0.6713, 0.0], ["Ga", 0.3434, 0.1698, 0.0015], ["Ga", 0.5051, 0.5011, 0.0011], ["Ga", 0.6782, 0.8307, 1.0], ["Ga", 0.5079, 0.0012, 0.9991], ["Ga", 0.6728, 0.3357, 0.0004], ["Ga", 0.8413, 0.6722, 0.9975], ["Ga", 0.8304, 0.1661, 0.9992], ["N", 0.1703, 0.67, 0.0129], ["N", 0.3409, 0.0024, 0.0127], ["N", 0.1725, 0.1694, 0.0124], ["N", 0.3364, 0.5035, 0.0129], ["N", 0.5105, 0.8341, 0.012], ["N", 0.5048, 0.3357, 0.0135], ["N", 0.6722, 0.6625, 0.0133], ["N", 0.8405, 0.0049, 0.0122], ["N", 0.6669, 0.1681, 0.0134], ["N", 0.8391, 0.5042, 0.0123], ["N", 0.0046, 0.8384, 0.0122], ["N", 0.0002, 0.332, 0.0128], ["Ga", 0.167, 0.6672, 0.0509], ["Ga", 0.3348, 0.9998, 0.051], ["Ga", 0.1669, 0.165, 0.0516], ["Ga", 0.3355, 0.5025, 0.0518], ["Ga", 0.5022, 0.8341, 0.0505], ["Ga", 0.5013, 0.3339, 0.0514], ["Ga", 0.6684, 0.6664, 0.0511], ["Ga", 0.8344, 0.001, 0.0506], ["Ga", 0.6661, 0.1668, 0.0511], ["Ga", 0.8339, 0.5013, 0.0505], ["Ga", 0.9999, 0.8332, 0.0505], ["Ga", 0.9978, 0.3329, 0.0516], ["N", 0.0, 0.5, 0.0637], ["N", 0.1667, 0.8333, 0.0637], ["N", 0.0, 0.0, 0.0637], ["N", 0.1667, 0.3333, 0.0637], ["N", 0.3333, 0.6667, 0.0637], ["N", 0.3333, 0.1667, 0.0637], ["N", 0.5, 0.5, 0.0637], ["N", 0.6667, 0.8333, 0.0637], ["N", 0.5, 0.0, 0.0637], ["N", 0.6667, 0.3333, 0.0637], ["N", 0.8333, 0.6667, 0.0637], ["N", 0.8333, 0.1667, 0.0637], ["Ga", 0.0, 0.5, 0.1021], ["Ga", 0.1667, 0.8333, 0.1021], ["Ga", 0.0, 0.0, 0.1021], ["Ga", 0.1667, 0.3333, 0.1021], ["Ga", 0.3333, 0.6667, 0.1021], ["Ga", 0.3333, 0.1667, 0.1021], ["Ga", 0.5, 0.5, 0.1021], ["Ga", 0.6667, 0.8333, 0.1021], ["Ga", 0.5, 0.0, 0.1021], ["Ga", 0.6667, 0.3333, 0.1021], ["Ga", 0.8333, 0.6667, 0.1021], ["Ga", 0.8333, 0.1667, 0.1021], ["N", 0.1667, 0.6667, 0.1147], ["N", 0.3333, 1.0, 0.1147], ["N", 0.1667, 0.1667, 0.1147], ["N", 0.3333, 0.5, 0.1147], ["N", 0.5, 0.8333, 0.1147], ["N", 0.5, 0.3333, 0.1147], ["N", 0.6667, 0.6667, 0.1147], ["N", 0.8333, 1.0, 0.1147], ["N", 0.6667, 0.1667, 0.1147], ["N", 0.8333, 0.5, 0.1147], ["N", 0.0, 0.8333, 0.1147], ["N", 1.0, 0.3333, 0.1147], ["Ga", 0.1667, 0.6667, 0.1532], ["Ga", 0.3333, 1.0, 0.1532], ["Ga", 0.1667, 0.1667, 0.1532], ["Ga", 0.3333, 0.5, 0.1532], ["Ga", 0.5, 0.8333, 0.1532], ["Ga", 0.5, 0.3333, 0.1532], ["Ga", 0.6667, 0.6667, 0.1532], ["Ga", 0.8333, 1.0, 0.1532], ["Ga", 0.6667, 0.1667, 0.1532], ["Ga", 0.8333, 0.5, 0.1532], ["Ga", 0.0, 0.8333, 0.1532], ["Ga", 1.0, 0.3333, 0.1532], ["N", 0.0, 0.5, 0.1658], ["N", 0.1667, 0.8333, 0.1658], ["N", 0.0, 0.0, 0.1658], ["N", 0.1667, 0.3333, 0.1658], ["N", 0.3333, 0.6667, 0.1658], ["N", 0.3333, 0.1667, 0.1658], ["N", 0.5, 0.5, 0.1658], ["N", 0.6667, 0.8333, 0.1658], ["N", 0.5, 0.0, 0.1658], ["N", 0.6667, 0.3333, 0.1658], ["N", 0.8333, 0.6667, 0.1658], ["N", 0.8333, 0.1667, 0.1658], ["Ga", 0.0, 0.5, 0.2043], ["Ga", 0.1667, 0.8333, 0.2043], ["Ga", 0.0, 0.0, 0.2043], ["Ga", 0.1667, 0.3333, 0.2043], ["Ga", 0.3333, 0.6667, 0.2043], ["Ga", 0.3333, 0.1667, 0.2043], ["Ga", 0.5, 0.5, 0.2043], ["Ga", 0.6667, 0.8333, 0.2043], ["Ga", 0.5, 0.0, 0.2043], ["Ga", 0.6667, 0.3333, 0.2043], ["Ga", 0.8333, 0.6667, 0.2043], ["Ga", 0.8333, 0.1667, 0.2043], ["N", 0.1667, 0.6667, 0.2169], ["N", 0.3333, 1.0, 0.2169], ["N", 0.1667, 0.1667, 0.2169], ["N", 0.3333, 0.5, 0.2169], ["N", 0.5, 0.8333, 0.2169], ["N", 0.5, 0.3333, 0.2169], ["N", 0.6667, 0.6667, 0.2169], ["N", 0.8333, 1.0, 0.2169], ["N", 0.6667, 0.1667, 0.2169], ["N", 0.8333, 0.5, 0.2169], ["N", 0.0, 0.8333, 0.2169], ["N", 1.0, 0.3333, 0.2169], ["H", 0.3333, 1.0, 0.2369], ["H", 0.1667, 0.1667, 0.2369], ["H", 0.3333, 0.5, 0.2369], ["H", 0.5, 0.8333, 0.2369], ["H", 0.6667, 0.6667, 0.2369], ["H", 0.6667, 0.1667, 0.2369], ["H", 0.8333, 0.5, 0.2369], ["H", 0.0, 0.8333, 0.2369], ["H", 1.0, 0.3333, 0.2369], ["Zr", 0.0691, 0.6336, 0.6661], ["O", 0.5314, 0.689, 0.6269], ["Ge", 0.7618, 0.6486, 0.7371], ["O", 0.4441, 0.5821, 0.7604], ["O", 0.713, 0.5996, 0.6329], ["Zr", 0.4684, 0.8195, 0.6147], ["O", 0.1795, 0.8687, 0.5867], ["Zr", 0.3673, 0.7286, 0.7836], ["O", 0.8117, 0.1576, 0.7392], ["O", 0.7523, 0.63, 0.7703], ["O", 0.6635, 0.3684, 0.9657], ["Zr", 0.8298, 0.4951, 0.6141], ["O", 0.4935, 0.7983, 0.8133], ["O", 0.68, 0.7451, 0.7326], ["O", 0.1029, 0.7141, 0.9264], ["Ge", 0.6844, 0.5808, 0.8022], ["O", 0.6577, 0.3375, 0.7613], ["O", 0.0043, 0.2024, 0.6315], ["O", 0.6799, 0.8216, 0.5884], ["O", 0.9642, 0.5257, 0.7044], ["O", 0.1914, 0.9975, 0.9225], ["O", 0.8476, 0.8906, 0.6385], ["Zr", 0.0864, 0.6583, 0.7343], ["O", 0.3755, 0.1821, 0.7305], ["Ge", 0.6803, 0.3403, 0.9325], ["O", 0.2631, 0.2974, 0.9322], ["O", 0.6714, 0.3188, 0.588], ["O", 0.3464, 0.1935, 0.587], ["Zr", 0.6422, 0.1422, 0.6619], ["O", 0.2921, 0.7921, 0.6351], ["Ge", 0.1108, 0.1414, 0.7682], ["Zr", 0.9025, 0.1221, 0.71], ["Ge", 0.0606, 0.8447, 0.9413], ["O", 0.3605, 0.1993, 0.9645], ["O", 0.7736, 0.6236, 0.5875], ["O", 0.232, 0.8004, 0.7896], ["Ge", 0.988, 0.868, 0.7016], ["O", 0.4719, 0.9898, 0.679], ["O", 0.7696, 0.4869, 0.8094], ["Ge", 0.7723, 0.8379, 0.9357], ["O", 0.4855, 0.8377, 0.7525], ["O", 0.5034, 0.4649, 0.8038], ["O", 0.2047, 0.8739, 0.9646], ["O", 0.9114, 0.8216, 0.9236], ["Ge", 0.3333, 0.3312, 0.6002], ["Zr", 0.3416, 0.9873, 0.7047], ["O", 0.2339, 0.877, 0.7408], ["O", 0.7965, 0.1749, 0.9651], ["O", 0.3616, 0.1763, 0.6782], ["O", 0.9338, 0.7519, 0.6749], ["O", 0.3335, 0.6883, 0.9648], ["O", 0.2022, 0.9895, 0.6376], ["O", 0.7039, 0.5155, 0.7137], ["O", 0.5281, 0.0763, 0.7328], ["O", 0.5177, 0.0103, 0.5888], ["Ge", 0.8115, 0.418, 0.7817], ["O", 0.6569, 0.0198, 0.6293], ["O", 0.7626, 0.8093, 0.97], ["O", 0.489, 0.5087, 0.9654], ["O", 0.5088, 0.1606, 0.6348], ["Zr", 0.6583, 0.8525, 0.8338], ["O", 0.8388, 0.4781, 0.9209], ["O", 0.0576, 0.0186, 0.9632], ["Ge", 0.7872, 0.4498, 0.693], ["O", 0.6641, 0.2773, 0.6908], ["Zr", 0.2543, 0.2304, 0.7053], ["Zr", 0.8663, 0.0322, 0.612], ["O", 0.6657, 0.1882, 0.921], ["O", 0.0209, 0.6928, 0.6304], ["O", 0.5413, 0.3615, 0.9202], ["Ge", 0.6341, 0.0047, 0.745], ["O", 0.7258, 0.7242, 0.8216], ["O", 0.0957, 0.471, 0.6596], ["O", 0.6175, 0.7152, 0.9197], ["O", 0.6534, 0.7048, 0.6773], ["O", 0.0939, 0.2378, 0.6854], ["O", 0.0813, 0.1536, 0.7342], ["O", 0.0178, 0.48, 0.9648], ["O", 0.5335, 0.9243, 0.9191], ["O", 0.7911, 0.052, 0.8264], ["O", 0.6729, 0.9625, 0.71], ["O", 0.9438, 0.5391, 0.7609], ["O", 0.2776, 0.281, 0.775], ["Ge", 0.3629, 0.4531, 0.786], ["O", 0.9468, 0.7577, 0.7298], ["Ge", 0.7887, 0.7396, 0.6557], ["O", 0.9865, 0.1462, 0.7874], ["O", 0.7907, 0.0018, 0.9299], ["Ge", 0.3641, 0.5795, 0.7298], ["Ge", 0.3523, 0.1532, 0.6433], ["O", 0.5119, 0.9847, 0.9629], ["Ge", 0.5228, 0.7772, 0.9016], ["O", 0.2004, 0.3534, 0.588], ["Ge", 0.0182, 0.2905, 0.6597], ["Ge", 0.2461, 0.9445, 0.7731], ["Ge", 0.9684, 0.5679, 0.9437], ["Ge", 0.4388, 0.3705, 0.945], ["O", 0.331, 0.4221, 0.7163], ["O", 0.4415, 0.6996, 0.7045], ["O", 0.9856, 0.0188, 0.5867], ["O", 0.2227, 0.5944, 0.7419], ["Ge", 0.6367, 0.6531, 0.6049], ["O", 0.362, 0.7087, 0.5858], ["O", 0.1131, 0.987, 0.7761], ["O", 0.4083, 0.0937, 0.7806], ["O", 0.8788, 0.9362, 0.6998], ["O", 0.7696, 0.2912, 0.6295], ["O", 0.4941, 0.4946, 0.5886], ["Zr", 0.3358, 0.8101, 0.9387], ["Ge", 0.5015, 0.1925, 0.7532], ["Ge", 0.6743, 0.0615, 0.9411], ["O", 0.851, 0.5035, 0.6604], ["O", 0.2719, 0.5279, 0.7989], ["Ge", 0.1794, 0.842, 0.6193], ["O", 0.3447, 0.6886, 0.9087], ["O", 0.8023, 0.1476, 0.587], ["Ge", 0.664, 0.1647, 0.604], ["O", 0.156, 0.0013, 0.7017], ["O", 0.339, 0.3013, 0.634], ["O", 0.6753, 0.0249, 0.7793], ["O", 0.5903, 0.8154, 0.8702], ["O", 0.8616, 0.3088, 0.7965], ["Ge", 0.6249, 0.787, 0.7035], ["O", 0.1833, 0.7705, 0.6958], ["Ge", 0.2048, 0.1266, 0.9434], ["O", 0.9328, 0.6826, 0.9644], ["O", 0.9647, 0.511, 0.5887], ["O", 0.8515, 0.1984, 0.6765], ["Ge", 0.8291, 0.1375, 0.796]]}, "structure_after_r2scan": {"lattice_angstrom": [[9.567, 5.524, 0.0], [-9.567, 5.524, 0.0], [0.0, 0.0, 50.855]], "sites_fractional": [["Ga", 0.996, 0.5004, 0.5535], ["Ga", 0.1653, 0.8318, 0.5518], ["Ga", 0.9998, 0.0002, 0.5516], ["Ga", 0.1675, 0.333, 0.5522], ["Ga", 0.334, 0.6683, 0.5511], ["Ga", 0.3319, 0.1643, 0.5513], ["Ga", 0.498, 0.4983, 0.55], ["Ga", 0.6679, 0.8332, 0.5511], ["Ga", 0.4989, 0.9987, 0.5517], ["Ga", 0.665, 0.3319, 0.5513], ["Ga", 0.8269, 0.6616, 0.552], ["Ga", 0.8307, 0.1649, 0.5505], ["N", 0.1638, 0.6644, 0.5397], ["N", 0.3329, 0.9988, 0.5391], ["N", 0.1661, 0.1661, 0.5388], ["N", 0.3328, 0.5008, 0.5388], ["N", 0.5028, 0.8355, 0.5387], ["N", 0.4997, 0.333, 0.5387], ["N", 0.6636, 0.6653, 0.5386], ["N", 0.8323, 0.9995, 0.5385], ["N", 0.6644, 0.1658, 0.5385], ["N", 0.8308, 0.4986, 0.5389], ["N", 0.9957, 0.8296, 0.54], ["N", 0.0001, 0.3344, 0.5405], ["Ga", 0.1658, 0.6661, 0.5012], ["Ga", 0.3336, 0.0, 0.5008], ["Ga", 0.1666, 0.1668, 0.5008], ["Ga", 0.3331, 0.5002, 0.5006], ["Ga", 0.5008, 0.8341, 0.5007], ["Ga", 0.5002, 0.3332, 0.5005], ["Ga", 0.6665, 0.6667, 0.5004], ["Ga", 0.8332, 0.9998, 0.5005], ["Ga", 0.666, 0.1664, 0.5005], ["Ga", 0.8332, 0.4999, 0.5009], ["Ga", 0.9992, 0.8327, 0.5012], ["Ga", 0.0005, 0.3342, 0.5014], ["N", 0.0, 0.5, 0.4881], ["N", 0.1667, 0.8333, 0.4881], ["N", 0.0, 0.0, 0.4881], ["N", 0.1667, 0.3333, 0.4881], ["N", 0.3333, 0.6667, 0.4881], ["N", 0.3333, 0.1667, 0.4881], ["N", 0.5, 0.5, 0.4881], ["N", 0.6667, 0.8333, 0.4881], ["N", 0.5, 0.0, 0.4881], ["N", 0.6667, 0.3333, 0.4881], ["N", 0.8333, 0.6667, 0.4881], ["N", 0.8333, 0.1667, 0.4881], ["Ga", 0.0, 0.5, 0.4496], ["Ga", 0.1667, 0.8333, 0.4496], ["Ga", 0.0, 0.0, 0.4496], ["Ga", 0.1667, 0.3333, 0.4496], ["Ga", 0.3333, 0.6667, 0.4496], ["Ga", 0.3333, 0.1667, 0.4496], ["Ga", 0.5, 0.5, 0.4496], ["Ga", 0.6667, 0.8333, 0.4496], ["Ga", 0.5, 0.0, 0.4496], ["Ga", 0.6667, 0.3333, 0.4496], ["Ga", 0.8333, 0.6667, 0.4496], ["Ga", 0.8333, 0.1667, 0.4496], ["N", 0.1667, 0.6667, 0.437], ["N", 0.3333, 1.0, 0.437], ["N", 0.1667, 0.1667, 0.437], ["N", 0.3333, 0.5, 0.437], ["N", 0.5, 0.8333, 0.437], ["N", 0.5, 0.3333, 0.437], ["N", 0.6667, 0.6667, 0.437], ["N", 0.8333, 1.0, 0.437], ["N", 0.6667, 0.1667, 0.437], ["N", 0.8333, 0.5, 0.437], ["N", 0.0, 0.8333, 0.437], ["N", 1.0, 0.3333, 0.437], ["Ga", 0.1667, 0.6667, 0.3985], ["Ga", 0.3333, 1.0, 0.3985], ["Ga", 0.1667, 0.1667, 0.3985], ["Ga", 0.3333, 0.5, 0.3985], ["Ga", 0.5, 0.8333, 0.3985], ["Ga", 0.5, 0.3333, 0.3985], ["Ga", 0.6667, 0.6667, 0.3985], ["Ga", 0.8333, 1.0, 0.3985], ["Ga", 0.6667, 0.1667, 0.3985], ["Ga", 0.8333, 0.5, 0.3985], ["Ga", 0.0, 0.8333, 0.3985], ["Ga", 1.0, 0.3333, 0.3985], ["N", 0.0, 0.5, 0.3859], ["N", 0.1667, 0.8333, 0.3859], ["N", 0.0, 0.0, 0.3859], ["N", 0.1667, 0.3333, 0.3859], ["N", 0.3333, 0.6667, 0.3859], ["N", 0.3333, 0.1667, 0.3859], ["N", 0.5, 0.5, 0.3859], ["N", 0.6667, 0.8333, 0.3859], ["N", 0.5, 0.0, 0.3859], ["N", 0.6667, 0.3333, 0.3859], ["N", 0.8333, 0.6667, 0.3859], ["N", 0.8333, 0.1667, 0.3859], ["Ga", 0.0, 0.5, 0.3474], ["Ga", 0.1667, 0.8333, 0.3474], ["Ga", 0.0, 0.0, 0.3474], ["Ga", 0.1667, 0.3333, 0.3474], ["Ga", 0.3333, 0.6667, 0.3474], ["Ga", 0.3333, 0.1667, 0.3474], ["Ga", 0.5, 0.5, 0.3474], ["Ga", 0.6667, 0.8333, 0.3474], ["Ga", 0.5, 0.0, 0.3474], ["Ga", 0.6667, 0.3333, 0.3474], ["Ga", 0.8333, 0.6667, 0.3474], ["Ga", 0.8333, 0.1667, 0.3474], ["N", 0.1667, 0.6667, 0.3348], ["N", 0.3333, 1.0, 0.3348], ["N", 0.1667, 0.1667, 0.3348], ["N", 0.3333, 0.5, 0.3348], ["N", 0.5, 0.8333, 0.3348], ["N", 0.5, 0.3333, 0.3348], ["N", 0.6667, 0.6667, 0.3348], ["N", 0.8333, 1.0, 0.3348], ["N", 0.6667, 0.1667, 0.3348], ["N", 0.8333, 0.5, 0.3348], ["N", 0.0, 0.8333, 0.3348], ["N", 1.0, 0.3333, 0.3348], ["H", 0.3333, 1.0, 0.3148], ["H", 0.1667, 0.1667, 0.3148], ["H", 0.3333, 0.5, 0.3148], ["H", 0.5, 0.8333, 0.3148], ["H", 0.6667, 0.6667, 0.3148], ["H", 0.6667, 0.1667, 0.3148], ["H", 0.8333, 0.5, 0.3148], ["H", 0.0, 0.8333, 0.3148], ["H", 1.0, 0.3333, 0.3148], ["Ga", 0.0015, 0.5005, 0.0], ["Ga", 0.1677, 0.8357, 0.0001], ["Ga", 0.0002, 0.0009, 0.9995], ["Ga", 0.167, 0.3355, 0.0064], ["Ga", 0.3344, 0.6702, 0.9999], ["Ga", 0.3396, 0.1684, 0.0014], ["Ga", 0.5016, 0.5002, 0.0007], ["Ga", 0.6733, 0.8304, 0.9996], ["Ga", 0.5036, 0.9997, 0.9987], ["Ga", 0.6684, 0.3338, 0.0003], ["Ga", 0.8376, 0.6681, 0.9984], ["Ga", 0.8257, 0.1632, 0.9986], ["N", 0.1666, 0.6683, 0.0129], ["N", 0.3372, 0.001, 0.0125], ["N", 0.1695, 0.1681, 0.0124], ["N", 0.334, 0.503, 0.013], ["N", 0.5065, 0.8334, 0.012], ["N", 0.5013, 0.3347, 0.0134], ["N", 0.6696, 0.6622, 0.0129], ["N", 0.8367, 0.003, 0.0122], ["N", 0.6636, 0.1668, 0.0131], ["N", 0.8356, 0.5013, 0.0125], ["N", 0.0006, 0.8362, 0.0124], ["N", 0.9967, 0.3299, 0.0123], ["Ga", 0.1665, 0.6671, 0.0509], ["Ga", 0.3345, 0.9997, 0.0509], ["Ga", 0.1667, 0.165, 0.0516], ["Ga", 0.3352, 0.5024, 0.0517], ["Ga", 0.5017, 0.8341, 0.0505], ["Ga", 0.5009, 0.3339, 0.0513], ["Ga", 0.668, 0.6664, 0.0509], ["Ga", 0.8337, 0.0007, 0.0505], ["Ga", 0.6656, 0.1664, 0.0509], ["Ga", 0.8333, 0.5007, 0.0507], ["Ga", 0.9996, 0.833, 0.0507], ["Ga", 0.9971, 0.3325, 0.0513], ["N", 0.0, 0.5, 0.0637], ["N", 0.1667, 0.8333, 0.0637], ["N", 0.0, 0.0, 0.0637], ["N", 0.1667, 0.3333, 0.0637], ["N", 0.3333, 0.6667, 0.0637], ["N", 0.3333, 0.1667, 0.0637], ["N", 0.5, 0.5, 0.0637], ["N", 0.6667, 0.8333, 0.0637], ["N", 0.5, 0.0, 0.0637], ["N", 0.6667, 0.3333, 0.0637], ["N", 0.8333, 0.6667, 0.0637], ["N", 0.8333, 0.1667, 0.0637], ["Ga", 0.0, 0.5, 0.1021], ["Ga", 0.1667, 0.8333, 0.1021], ["Ga", 0.0, 0.0, 0.1021], ["Ga", 0.1667, 0.3333, 0.1021], ["Ga", 0.3333, 0.6667, 0.1021], ["Ga", 0.3333, 0.1667, 0.1021], ["Ga", 0.5, 0.5, 0.1021], ["Ga", 0.6667, 0.8333, 0.1021], ["Ga", 0.5, 0.0, 0.1021], ["Ga", 0.6667, 0.3333, 0.1021], ["Ga", 0.8333, 0.6667, 0.1021], ["Ga", 0.8333, 0.1667, 0.1021], ["N", 0.1667, 0.6667, 0.1147], ["N", 0.3333, 1.0, 0.1147], ["N", 0.1667, 0.1667, 0.1147], ["N", 0.3333, 0.5, 0.1147], ["N", 0.5, 0.8333, 0.1147], ["N", 0.5, 0.3333, 0.1147], ["N", 0.6667, 0.6667, 0.1147], ["N", 0.8333, 1.0, 0.1147], ["N", 0.6667, 0.1667, 0.1147], ["N", 0.8333, 0.5, 0.1147], ["N", 0.0, 0.8333, 0.1147], ["N", 1.0, 0.3333, 0.1147], ["Ga", 0.1667, 0.6667, 0.1532], ["Ga", 0.3333, 1.0, 0.1532], ["Ga", 0.1667, 0.1667, 0.1532], ["Ga", 0.3333, 0.5, 0.1532], ["Ga", 0.5, 0.8333, 0.1532], ["Ga", 0.5, 0.3333, 0.1532], ["Ga", 0.6667, 0.6667, 0.1532], ["Ga", 0.8333, 1.0, 0.1532], ["Ga", 0.6667, 0.1667, 0.1532], ["Ga", 0.8333, 0.5, 0.1532], ["Ga", 0.0, 0.8333, 0.1532], ["Ga", 1.0, 0.3333, 0.1532], ["N", 0.0, 0.5, 0.1658], ["N", 0.1667, 0.8333, 0.1658], ["N", 0.0, 0.0, 0.1658], ["N", 0.1667, 0.3333, 0.1658], ["N", 0.3333, 0.6667, 0.1658], ["N", 0.3333, 0.1667, 0.1658], ["N", 0.5, 0.5, 0.1658], ["N", 0.6667, 0.8333, 0.1658], ["N", 0.5, 0.0, 0.1658], ["N", 0.6667, 0.3333, 0.1658], ["N", 0.8333, 0.6667, 0.1658], ["N", 0.8333, 0.1667, 0.1658], ["Ga", 0.0, 0.5, 0.2043], ["Ga", 0.1667, 0.8333, 0.2043], ["Ga", 0.0, 0.0, 0.2043], ["Ga", 0.1667, 0.3333, 0.2043], ["Ga", 0.3333, 0.6667, 0.2043], ["Ga", 0.3333, 0.1667, 0.2043], ["Ga", 0.5, 0.5, 0.2043], ["Ga", 0.6667, 0.8333, 0.2043], ["Ga", 0.5, 0.0, 0.2043], ["Ga", 0.6667, 0.3333, 0.2043], ["Ga", 0.8333, 0.6667, 0.2043], ["Ga", 0.8333, 0.1667, 0.2043], ["N", 0.1667, 0.6667, 0.2169], ["N", 0.3333, 1.0, 0.2169], ["N", 0.1667, 0.1667, 0.2169], ["N", 0.3333, 0.5, 0.2169], ["N", 0.5, 0.8333, 0.2169], ["N", 0.5, 0.3333, 0.2169], ["N", 0.6667, 0.6667, 0.2169], ["N", 0.8333, 1.0, 0.2169], ["N", 0.6667, 0.1667, 0.2169], ["N", 0.8333, 0.5, 0.2169], ["N", 0.0, 0.8333, 0.2169], ["N", 1.0, 0.3333, 0.2169], ["H", 0.3333, 1.0, 0.2369], ["H", 0.1667, 0.1667, 0.2369], ["H", 0.3333, 0.5, 0.2369], ["H", 0.5, 0.8333, 0.2369], ["H", 0.6667, 0.6667, 0.2369], ["H", 0.6667, 0.1667, 0.2369], ["H", 0.8333, 0.5, 0.2369], ["H", 0.0, 0.8333, 0.2369], ["H", 1.0, 0.3333, 0.2369], ["Zr", 0.0661, 0.6274, 0.6658], ["O", 0.5287, 0.6858, 0.6263], ["Ge", 0.7534, 0.6383, 0.737], ["O", 0.4306, 0.5687, 0.7614], ["O", 0.7086, 0.594, 0.6328], ["Zr", 0.4634, 0.8146, 0.6149], ["O", 0.1785, 0.8639, 0.5868], ["Zr", 0.3584, 0.7188, 0.7836], ["O", 0.802, 0.1429, 0.7394], ["O", 0.7418, 0.621, 0.7702], ["O", 0.6546, 0.3621, 0.9656], ["Zr", 0.8263, 0.4893, 0.6139], ["O", 0.4903, 0.7957, 0.8122], ["O", 0.6679, 0.7309, 0.7321], ["O", 0.0832, 0.7083, 0.9261], ["Ge", 0.6707, 0.5652, 0.8018], ["O", 0.6514, 0.328, 0.7608], ["O", 0.0027, 0.1957, 0.6315], ["O", 0.6808, 0.8184, 0.5881], ["O", 0.9609, 0.5188, 0.7041], ["O", 0.1741, 0.9909, 0.9224], ["O", 0.8435, 0.8836, 0.6383], ["Zr", 0.0799, 0.6525, 0.7342], ["O", 0.3692, 0.1789, 0.731], ["Ge", 0.6649, 0.3325, 0.9323], ["O", 0.2473, 0.2909, 0.9324], ["O", 0.6702, 0.3141, 0.5877], ["O", 0.3458, 0.1917, 0.5869], ["Zr", 0.6355, 0.1339, 0.6616], ["O", 0.2856, 0.7852, 0.6351], ["Ge", 0.0868, 0.1229, 0.7685], ["Zr", 0.8933, 0.1119, 0.7098], ["Ge", 0.0417, 0.8385, 0.941], ["O", 0.3472, 0.1936, 0.9642], ["O", 0.7714, 0.6189, 0.5873], ["O", 0.2231, 0.7909, 0.7889], ["Ge", 0.9799, 0.86, 0.7017], ["O", 0.4632, 0.9817, 0.6784], ["O", 0.7592, 0.474, 0.8088], ["Ge", 0.7526, 0.8321, 0.9342], ["O", 0.4859, 0.8264, 0.7529], ["O", 0.4907, 0.4433, 0.8023], ["O", 0.1881, 0.8661, 0.9644], ["O", 0.8941, 0.8173, 0.923], ["Ge", 0.3319, 0.3283, 0.6002], ["Zr", 0.3332, 0.9793, 0.7042], ["O", 0.2253, 0.8711, 0.7406], ["O", 0.7827, 0.1572, 0.9645], ["O", 0.3539, 0.1688, 0.6785], ["O", 0.9264, 0.7442, 0.6749], ["O", 0.3214, 0.6821, 0.9648], ["O", 0.1977, 0.9849, 0.6375], ["O", 0.7005, 0.5088, 0.7129], ["O", 0.5157, 0.0655, 0.7323], ["O", 0.5164, 0.0067, 0.5886], ["Ge", 0.8054, 0.4085, 0.7813], ["O", 0.6534, 0.0134, 0.6292], ["O", 0.7398, 0.8095, 0.9682], ["O", 0.476, 0.5026, 0.9652], ["O", 0.5028, 0.1552, 0.6353], ["Zr", 0.6459, 0.8407, 0.8345], ["O", 0.823, 0.4698, 0.9204], ["O", 0.0425, 0.0131, 0.9632], ["Ge", 0.7842, 0.4426, 0.6926], ["O", 0.6609, 0.2702, 0.6905], ["Zr", 0.2467, 0.223, 0.706], ["Zr", 0.8641, 0.026, 0.6118], ["O", 0.6485, 0.1797, 0.9208], ["O", 0.0159, 0.6881, 0.6304], ["O", 0.5257, 0.3537, 0.9202], ["Ge", 0.6231, 0.9975, 0.745], ["O", 0.7055, 0.707, 0.8212], ["O", 0.09, 0.4635, 0.6592], ["O", 0.5982, 0.7058, 0.9183], ["O", 0.644, 0.6986, 0.6765], ["O", 0.0868, 0.2308, 0.6858], ["O", 0.0706, 0.1417, 0.7341], ["O", 0.0024, 0.4762, 0.9645], ["O", 0.512, 0.9139, 0.9187], ["O", 0.7699, 0.0412, 0.826], ["O", 0.6633, 0.954, 0.7093], ["O", 0.9351, 0.5318, 0.7604], ["O", 0.245, 0.2678, 0.7774], ["Ge", 0.3476, 0.4403, 0.7871], ["O", 0.9385, 0.7493, 0.7299], ["Ge", 0.7824, 0.733, 0.6558], ["O", 0.9375, 0.0924, 0.7844], ["O", 0.7708, 0.9942, 0.9263], ["Ge", 0.358, 0.5728, 0.7304], ["Ge", 0.3472, 0.1485, 0.6437], ["O", 0.4978, 0.9791, 0.9626], ["Ge", 0.498, 0.7653, 0.9014], ["O", 0.1992, 0.3502, 0.588], ["Ge", 0.0133, 0.2829, 0.6597], ["Ge", 0.2351, 0.9358, 0.7731], ["Ge", 0.95, 0.5623, 0.9436], ["Ge", 0.4233, 0.3644, 0.9448], ["O", 0.3207, 0.4141, 0.717], ["O", 0.4334, 0.6894, 0.7045], ["O", 0.9845, 0.0153, 0.5866], ["O", 0.2176, 0.5909, 0.7423], ["Ge", 0.6355, 0.6498, 0.6047], ["O", 0.3592, 0.7055, 0.5858], ["O", 0.0999, 0.9742, 0.7759], ["O", 0.3953, 0.0864, 0.7804], ["O", 0.868, 0.9252, 0.6998], ["O", 0.7654, 0.2845, 0.6294], ["O", 0.4927, 0.4916, 0.5885], ["Zr", 0.3174, 0.8022, 0.939], ["Ge", 0.4934, 0.1827, 0.7533], ["Ge", 0.6573, 0.0514, 0.9402], ["O", 0.8477, 0.4974, 0.6601], ["O", 0.2657, 0.5231, 0.8006], ["Ge", 0.1742, 0.837, 0.6195], ["O", 0.3203, 0.6783, 0.9087], ["O", 0.8014, 0.1427, 0.5867], ["Ge", 0.6642, 0.16, 0.6035], ["O", 0.1475, 0.9936, 0.7014], ["O", 0.3367, 0.2976, 0.634], ["O", 0.6468, 0.0457, 0.7793], ["O", 0.5622, 0.8019, 0.8696], ["O", 0.8688, 0.3066, 0.7951], ["Ge", 0.6171, 0.7789, 0.7032], ["O", 0.1773, 0.7644, 0.6957], ["Ge", 0.1896, 0.12, 0.9434], ["O", 0.9125, 0.6772, 0.9638], ["O", 0.9626, 0.5067, 0.5887], ["O", 0.8458, 0.1902, 0.6761], ["Ge", 0.8067, 0.1264, 0.7957]]}, "definitions": "The barrier for holes is the channel's valence edge less the insulator's, and that for electrons is the insulator's conduction edge less the channel's. By our own rule, the glass's valence edge passes over one filled level for every 20 anions, which in oxides usually puts it 0.2 to 0.7 eV under the highest, and with nitrogen can put it further. Its conduction edge passes over up to as many empty levels that are spread over fewer than ten atoms.", "run_times": ["r²SCAN and HSE06 on the channel's crystal (4 atoms): 11 s on 16 vCPUs (Intel Xeon).", "melt, quench and vibrations of the glass with PET-MAD, 6 runs (111 atoms): 2,036 to 2,471 s each on 4 vCPUs (AMD EPYC).", "r²SCAN relaxation of the glass in the DFT code, 6 runs (111 atoms): 193 to 718 s each on 16 vCPUs (AMD EPYC, Intel Xeon).", "levels of the glass in the DFT code, once with HSE06 and twice with dielectric-dependent PBE0, 6 runs (111 atoms): 294 to 1,999 s each on 16 vCPUs (AMD EPYC, Intel Xeon).", "melt and quench of the insulator on the channel with PET-MAD, 10 runs (297 atoms): 1,372 to 2,050 s each on 16 vCPUs (AMD EPYC).", "r²SCAN relaxation of the stack in the DFT code, 10 runs (387 atoms): 404 to 2,737 s each on 16 vCPUs (AMD EPYC, Intel Xeon)."]}